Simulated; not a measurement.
{"material": "Si₀.₉₀₆₂₅Sn₀.₀₉₃₇₅/Si₀.₅Ge₀.₅ on Si₀.₅Ge₀.₅(001)", "family": "junctions of silicon, germanium and tin", "design": {"substrate": "Si0.5Ge0.5", "face": "001", "first": "Si0.90625Sn0.09375", "second": "Si0.5Ge0.5"}, "junction": "Si₀.₉₀₆₂₅Sn₀.₀₉₃₇₅/Si₀.₅Ge₀.₅ on Si₀.₅Ge₀.₅(001)", "substrate": "Si0.5Ge0.5", "face": "001", "method": "VASP. Each layer is strained to the substrate's lattice and relaxed in r²SCAN+rVV10. Its band edges are HSE06's, plus the shift that spin–orbit coupling gives the valence edge in r²SCAN. A superlattice of the two, relaxed in r²SCAN, lines them up. An alloy's conduction edge is the centre of its lowest unfolded valley. Its valence edge comes from the centre of its cell's three top levels, split again by the standard three-band formula, with its parents' calculated splitting under this strain and the cell's own strength of spin–orbit coupling.", "check_against_measurements": {"summary": "Against 19 measured junctions on (001), the barrier for holes missed by 0.10 eV on average, which passed narrowly. Most were measured by only one laboratory each, 17 have pure silicon as one side, and only three differ in tin, by up to 10%. The four barriers for electrons all join silicon to alloys with at most 35% germanium, so those in germanium-rich or tin alloys are unchecked, as are junctions of germanium with its tin alloys, the (110) face and the gaps.", "properties": {"barrier for holes": {"bar": "met", "least_change_taken_as_resolved": "0.2 eV"}, "barrier for electrons": {"bar": "missed, with only four measured junctions against the six needed, though those were 0.05 eV off on average", "least_change_taken_as_resolved": "0.2 eV"}}}, "limits": "The atoms are at rest and the interfaces abrupt. Each layer is taken as coherent and uniform, whether or not it could be grown so. This method's gaps are mostly too small, by up to about 0.3 eV in cubic III–V compounds, 0.5 in cubic II–VI ones and 0.9 in ZnO, so it can close a narrow gap that is really open. Against the centre of the top levels in cells of 256 atoms, in r²SCAN without spin–orbit coupling, an alloy's valence edge was mostly within 0.04 eV, but up to 0.12 too low in alloys of very unlike anions, whose highest, partly localised level lay up to 0.18 above it. The small cell also mixes the valleys, so the conduction edge can lie 0.3 eV above the cell's lowest level, and is then uncertain by about 0.1.", "definition": "A barrier is the step in energy that a carrier meets in passing from the first layer into the second, as the mean of the superlattice's two interfaces. For electrons it is the second layer's conduction edge less the first's, and for holes the first layer's valence edge less the second's.", "barriers_eV": {"HSE06": {"electrons": 0.25, "holes": -0.117}, "HSE06 with spin–orbit coupling": {"electrons": 0.25, "holes": -0.121}}, "alignment_as_calculated": "of type II, with electrons in the first layer and holes in the second, whose edges lie 0.72 eV apart, though its smaller barrier is near enough to zero for the method's error to change the type", "first_layer": {"material": "Si0.90625Sn0.09375", "cell": "one special quasirandom structure of 32 atoms", "unstrained_a_by_Vegards_law_A": 5.535, "mean_strain_in_plane_percent": 0.11, "strain_along_growth_axis_percent": -0.18, "mean_tensile_stress_in_plane_GPa": 0.3, "mean_bond_lengths_A": {"Si–Si": 2.37, "Si–Sn": 2.527, "Sn–Sn": 2.691}, "band_gap_eV": {"HSE06": 0.894, "HSE06 with spin–orbit coupling": 0.839}, "HSE06_valleys_above_conduction_edge_eV": {"Δ": [0.1, 0.09, 0.0], "X": [0.18, 0.2, 0.09], "L": [0.87, 0.9, 0.9, 0.9], "Γ": [1.92]}, "splitting_of_top_two_valence_bands_from_its_parents_under_this_strain_eV": 0.009, "small_cells_own_highest_level_above_the_valence_edge_eV": 0.064, "structure_before_relaxing": {"cell_A": [[7.836, 0.0, 0.0], [0.0, 7.836, 0.0], [0.0, 0.0, 11.059]], "symbols": ["Si", "Si", "Si", "Si", "Si", "Si", "Si", "Si", "Si", "Si", "Si", "Si", "Si", "Si", "Si", "Si", "Si", "Si", "Si", "Si", "Si", "Si", "Sn", "Si", "Si", "Si", "Si", "Si", "Si", "Sn", "Si", "Sn"], "positions_A": [[0.0, 0.0, 0.691], [1.959, 0.0, 2.074], [1.959, 1.959, 3.456], [0.0, 1.959, 4.838], [0.0, 0.0, 6.221], [1.959, 0.0, 7.603], [1.959, 1.959, 8.985], [0.0, 1.959, 10.368], [0.0, 3.918, 0.691], [1.959, 3.918, 2.074], [1.959, 5.877, 3.456], [0.0, 5.877, 4.838], [0.0, 3.918, 6.221], [1.959, 3.918, 7.603], [1.959, 5.877, 8.985], [0.0, 5.877, 10.368], [3.918, 0.0, 0.691], [5.877, 0.0, 2.074], [5.877, 1.959, 3.456], [3.918, 1.959, 4.838], [3.918, 0.0, 6.221], [5.877, 0.0, 7.603], [5.877, 1.959, 8.985], [3.918, 1.959, 10.368], [3.918, 3.918, 0.691], [5.877, 3.918, 2.074], [5.877, 5.877, 3.456], [3.918, 5.877, 4.838], [3.918, 3.918, 6.221], [5.877, 3.918, 7.603], [5.877, 5.877, 8.985], [3.918, 5.877, 10.368]]}, "structure_after_relaxing": {"cell_A": [[7.836, 0.0, 0.0], [0.0, 7.836, 0.0], [0.0, 0.0, 11.05]], "symbols": ["Si", "Si", "Si", "Si", "Si", "Si", "Si", "Si", "Si", "Si", "Si", "Si", "Si", "Si", "Si", "Si", "Si", "Si", "Si", "Si", "Si", "Si", "Sn", "Si", "Si", "Si", "Si", "Si", "Si", "Sn", "Si", "Sn"], "positions_A": [[0.042, -0.009, 0.742], [1.942, -0.004, 2.128], [1.94, 1.938, 3.451], [0.02, 1.937, 4.801], [0.024, 0.001, 6.16], [1.94, 0.014, 7.571], [1.951, 1.955, 8.986], [0.132, 1.951, 10.485], [0.022, 3.94, 0.719], [1.941, 3.921, 2.128], [1.957, 5.895, 3.432], [0.036, 5.89, 4.782], [0.133, 3.908, 6.063], [1.935, 3.898, 7.564], [1.849, 5.875, 8.872], [0.033, 5.903, 10.377], [3.883, 0.091, 0.843], [5.897, 0.019, 2.103], [5.896, 1.959, 3.479], [3.896, 1.937, 4.806], [3.898, -0.023, 6.188], [5.9, -0.077, 7.469], [5.867, 1.852, 9.093], [3.772, 1.947, 10.497], [3.897, 3.832, 0.819], [5.895, 3.898, 2.101], [5.876, 5.875, 3.452], [3.879, 5.888, 4.784], [3.779, 3.926, 6.093], [5.892, 4.001, 7.472], [6.007, 6.001, 8.969], [3.904, 5.896, 10.374]]}}, "second_layer": {"material": "Si0.5Ge0.5", "cell": "one special quasirandom structure of 32 atoms", "unstrained_a_by_Vegards_law_A": 5.541, "mean_strain_in_plane_percent": 0.0, "strain_along_growth_axis_percent": -0.26, "mean_tensile_stress_in_plane_GPa": 0.2, "mean_bond_lengths_A": {"Ge–Ge": 2.439, "Si–Ge": 2.396, "Si–Si": 2.359}, "band_gap_eV": {"HSE06": 1.027, "HSE06 with spin–orbit coupling": 0.968}, "HSE06_valleys_above_conduction_edge_eV": {"Δ": [0.06, 0.06, 0.0], "X": [0.2, 0.2, 0.13], "L": [0.46, 0.46, 0.46, 0.46], "Γ": [1.49]}, "splitting_of_top_two_valence_bands_from_its_parents_under_this_strain_eV": 0.0, "small_cells_own_highest_level_above_the_valence_edge_eV": 0.003, "structure_before_relaxing": {"cell_A": [[7.836, 0.0, 0.0], [0.0, 7.836, 0.0], [0.0, 0.0, 11.082]], "symbols": ["Ge", "Si", "Ge", "Ge", "Ge", "Ge", "Si", "Ge", "Si", "Si", "Si", "Ge", "Si", "Ge", "Ge", "Ge", "Ge", "Si", "Si", "Si", "Ge", "Ge", "Ge", "Si", "Si", "Si", "Ge", "Si", "Si", "Ge", "Si", "Si"], "positions_A": [[0.0, 0.0, 0.693], [1.959, 0.0, 2.078], [1.959, 1.959, 3.463], [0.0, 1.959, 4.848], [0.0, 0.0, 6.234], [1.959, 0.0, 7.619], [1.959, 1.959, 9.004], [0.0, 1.959, 10.389], [0.0, 3.918, 0.693], [1.959, 3.918, 2.078], [1.959, 5.877, 3.463], [0.0, 5.877, 4.848], [0.0, 3.918, 6.234], [1.959, 3.918, 7.619], [1.959, 5.877, 9.004], [0.0, 5.877, 10.389], [3.918, 0.0, 0.693], [5.877, 0.0, 2.078], [5.877, 1.959, 3.463], [3.918, 1.959, 4.848], [3.918, 0.0, 6.234], [5.877, 0.0, 7.619], [5.877, 1.959, 9.004], [3.918, 1.959, 10.389], [3.918, 3.918, 0.693], [5.877, 3.918, 2.078], [5.877, 5.877, 3.463], [3.918, 5.877, 4.848], [3.918, 3.918, 6.234], [5.877, 3.918, 7.619], [5.877, 5.877, 9.004], [3.918, 5.877, 10.389]]}, "structure_after_relaxing": {"cell_A": [[7.836, 0.0, 0.0], [0.0, 7.836, 0.0], [0.0, 0.0, 11.053]], "symbols": ["Ge", "Si", "Ge", "Ge", "Ge", "Ge", "Si", "Ge", "Si", "Si", "Si", "Ge", "Si", "Ge", "Ge", "Ge", "Ge", "Si", "Si", "Si", "Ge", "Ge", "Ge", "Si", "Si", "Si", "Ge", "Si", "Si", "Ge", "Si", "Si"], "positions_A": [[0.0, -0.0, 0.748], [1.976, -0.028, 2.099], [1.989, 1.974, 3.428], [-0.031, 1.99, 4.814], [-0.0, 0.0, 6.221], [1.977, 0.031, 7.628], [1.989, 1.977, 9.006], [0.031, 1.989, 10.385], [0.0, 3.918, 0.743], [1.973, 3.946, 2.046], [1.99, 5.862, 3.428], [0.031, 5.846, 4.814], [-0.0, 3.918, 6.218], [1.974, 3.888, 7.569], [1.989, 5.86, 9.006], [-0.031, 5.847, 10.385], [3.918, 0.0, 0.689], [5.86, 0.028, 2.099], [5.847, 1.974, 3.428], [3.946, 1.989, 4.813], [3.918, -0.0, 6.162], [5.859, -0.031, 7.628], [5.848, 1.976, 9.006], [3.89, 1.989, 10.383], [3.918, 3.918, 0.689], [5.863, 3.89, 2.046], [5.847, 5.862, 3.428], [3.89, 5.847, 4.813], [3.918, 3.918, 6.164], [5.862, 3.948, 7.569], [5.847, 5.859, 9.006], [3.946, 5.847, 10.383]]}}, "superlattice_before_relaxing": {"cell_A": [[7.836, 0.0, 0.0], [0.0, 7.836, 0.0], [0.0, 0.0, 33.154]], "symbols": ["Si", "Si", "Si", "Si", "Si", "Si", "Si", "Si", "Si", "Si", "Si", "Si", "Si", "Si", "Si", "Si", "Si", "Si", "Si", "Si", "Si", "Si", "Sn", "Si", "Si", "Si", "Si", "Si", "Si", "Sn", "Si", "Sn", "Si", "Si", "Si", "Si", "Si", "Si", "Si", "Si", "Si", "Si", "Si", "Si", "Si", "Si", "Si", "Si", "Ge", "Si", "Ge", "Ge", "Ge", "Ge", "Si", "Ge", "Si", "Si", "Si", "Ge", "Si", "Ge", "Ge", "Ge", "Ge", "Si", "Si", "Si", "Ge", "Ge", "Ge", "Si", "Si", "Si", "Ge", "Si", "Si", "Ge", "Si", "Si", "Ge", "Si", "Ge", "Ge", "Si", "Si", "Si", "Ge", "Ge", "Si", "Si", "Si", "Si", "Si", "Ge", "Si"], "positions_A": [[0.042, 7.827, 0.742], [1.942, 7.833, 2.128], [1.94, 1.938, 3.451], [0.02, 1.937, 4.801], [0.024, 0.001, 6.16], [1.94, 0.014, 7.571], [1.951, 1.955, 8.986], [0.132, 1.951, 10.485], [0.022, 3.94, 0.719], [1.941, 3.921, 2.128], [1.957, 5.895, 3.432], [0.036, 5.89, 4.782], [0.133, 3.908, 6.063], [1.935, 3.898, 7.564], [1.849, 5.875, 8.872], [0.033, 5.903, 10.377], [3.883, 0.091, 0.843], [5.897, 0.019, 2.103], [5.896, 1.959, 3.479], [3.896, 1.937, 4.806], [3.898, 7.813, 6.188], [5.9, 7.759, 7.469], [5.867, 1.852, 9.093], [3.772, 1.947, 10.497], [3.897, 3.832, 0.819], [5.895, 3.898, 2.101], [5.876, 5.875, 3.452], [3.879, 5.888, 4.784], [3.779, 3.926, 6.093], [5.892, 4.001, 7.472], [6.007, 6.001, 8.969], [3.904, 5.896, 10.374], [0.042, 7.827, 11.792], [1.942, 7.833, 13.178], [1.94, 1.938, 14.501], [0.02, 1.937, 15.851], [0.022, 3.94, 11.769], [1.941, 3.921, 13.178], [1.957, 5.895, 14.482], [0.036, 5.89, 15.832], [3.883, 0.091, 11.894], [5.897, 0.019, 13.154], [5.896, 1.959, 14.529], [3.896, 1.937, 15.856], [3.897, 3.832, 11.869], [5.895, 3.898, 13.151], [5.876, 5.875, 14.503], [3.879, 5.888, 15.834], [0.0, 7.836, 17.323], [1.976, 7.808, 18.674], [1.989, 1.974, 20.003], [7.806, 1.99, 21.39], [7.836, 0.0, 22.796], [1.977, 0.031, 24.203], [1.989, 1.977, 25.581], [0.031, 1.989, 26.96], [0.0, 3.918, 17.318], [1.973, 3.946, 18.621], [1.99, 5.862, 20.003], [0.031, 5.846, 21.39], [0.0, 3.918, 22.793], [1.974, 3.888, 24.144], [1.989, 5.86, 25.582], [7.805, 5.847, 26.96], [3.918, 0.0, 17.264], [5.86, 0.028, 18.674], [5.847, 1.974, 20.003], [3.946, 1.989, 21.388], [3.918, 0.0, 22.737], [5.859, 7.806, 24.203], [5.848, 1.976, 25.582], [3.89, 1.989, 26.958], [3.918, 3.918, 17.264], [5.863, 3.89, 18.621], [5.847, 5.862, 20.003], [3.89, 5.847, 21.388], [3.918, 3.918, 22.739], [5.862, 3.948, 24.144], [5.847, 5.859, 25.581], [3.946, 5.847, 26.958], [0.0, 7.836, 28.376], [1.976, 7.808, 29.727], [1.989, 1.974, 31.056], [7.806, 1.99, 32.442], [0.0, 3.918, 28.37], [1.973, 3.946, 29.674], [1.99, 5.862, 31.056], [0.031, 5.846, 32.442], [3.918, 0.0, 28.317], [5.86, 0.028, 29.727], [5.847, 1.974, 31.056], [3.946, 1.989, 32.441], [3.918, 3.918, 28.317], [5.863, 3.89, 29.674], [5.847, 5.862, 31.056], [3.89, 5.847, 32.441]]}, "superlattice_after_relaxing": {"cell_A": [[7.836, 0.0, 0.0], [0.0, 7.836, 0.0], [0.0, 0.0, 33.154]], "symbols": ["Si", "Si", "Si", "Si", "Si", "Si", "Si", "Si", "Si", "Si", "Si", "Si", "Si", "Si", "Si", "Si", "Si", "Si", "Si", "Si", "Si", "Si", "Sn", "Si", "Si", "Si", "Si", "Si", "Si", "Sn", "Si", "Sn", "Si", "Si", "Si", "Si", "Si", "Si", "Si", "Si", "Si", "Si", "Si", "Si", "Si", "Si", "Si", "Si", "Ge", "Si", "Ge", "Ge", "Ge", "Ge", "Si", "Ge", "Si", "Si", "Si", "Ge", "Si", "Ge", "Ge", "Ge", "Ge", "Si", "Si", "Si", "Ge", "Ge", "Ge", "Si", "Si", "Si", "Ge", "Si", "Si", "Ge", "Si", "Si", "Ge", "Si", "Ge", "Ge", "Si", "Si", "Si", "Ge", "Ge", "Si", "Si", "Si", "Si", "Si", "Ge", "Si"], "positions_A": [[-0.016, 7.836, 0.736], [1.973, 7.843, 2.012], [1.978, 1.922, 3.395], [0.027, 1.929, 4.732], [0.031, 0.006, 6.127], [1.936, 0.017, 7.558], [1.95, 1.953, 8.981], [0.14, 1.947, 10.489], [-0.006, 3.911, 0.765], [1.973, 3.903, 2.073], [1.966, 5.904, 3.358], [0.055, 5.893, 4.748], [0.142, 3.898, 6.023], [1.93, 3.893, 7.55], [1.846, 5.877, 8.858], [0.039, 5.911, 10.374], [3.937, -0.004, 0.689], [5.865, -0.013, 2.092], [5.861, 1.952, 3.443], [3.894, 1.93, 4.8], [3.894, 7.81, 6.18], [5.906, 7.76, 7.452], [5.867, 1.849, 9.094], [3.763, 1.941, 10.505], [3.926, 3.915, 0.719], [5.866, 3.922, 2.102], [5.87, 5.874, 3.466], [3.862, 5.892, 4.766], [3.773, 3.927, 6.08], [5.899, 3.998, 7.454], [6.01, 6.005, 8.961], [3.9, 5.904, 10.373], [0.058, 7.826, 11.812], [1.933, 7.83, 13.257], [1.926, 1.982, 14.546], [-0.002, 1.991, 15.908], [0.027, 3.945, 11.759], [1.933, 3.935, 13.187], [1.952, 5.863, 14.566], [-0.024, 5.851, 15.874], [3.864, 0.091, 11.925], [5.902, 0.027, 13.153], [5.911, 1.972, 14.525], [3.92, 1.992, 15.842], [3.891, 3.835, 11.869], [5.901, 3.899, 13.131], [5.88, 5.872, 14.477], [3.939, 5.852, 15.856], [-0.009, 7.831, 17.263], [1.971, 7.813, 18.629], [1.984, 1.977, 19.97], [7.805, 1.991, 21.374], [7.837, 0.001, 22.792], [1.977, 0.032, 24.211], [1.99, 1.978, 25.6], [0.033, 1.991, 26.991], [-0.012, 3.928, 17.258], [1.97, 3.947, 18.572], [1.989, 5.864, 19.966], [0.035, 5.847, 21.373], [0.001, 3.919, 22.786], [1.974, 3.886, 24.149], [1.989, 5.859, 25.598], [7.806, 5.843, 26.99], [3.925, 0.007, 17.225], [5.864, 0.025, 18.644], [5.849, 1.976, 19.974], [3.944, 1.99, 21.364], [3.916, 0.002, 22.73], [5.858, 7.805, 24.21], [5.847, 1.977, 25.6], [3.888, 1.99, 26.988], [3.929, 3.919, 17.22], [5.864, 3.898, 18.592], [5.846, 5.865, 19.985], [3.885, 5.849, 21.37], [3.916, 3.918, 22.729], [5.861, 3.949, 24.148], [5.845, 5.857, 25.6], [3.945, 5.843, 26.987], [0.002, 7.834, 28.412], [1.977, 7.803, 29.776], [1.991, 1.964, 31.119], [7.801, 1.965, 32.51], [0.003, 3.917, 28.416], [1.974, 3.946, 29.737], [1.99, 5.866, 31.128], [0.018, 5.864, 32.517], [3.916, -0.002, 28.353], [5.86, 0.027, 29.767], [5.846, 1.969, 31.11], [3.952, 1.965, 32.515], [3.915, 3.917, 28.361], [5.862, 3.886, 29.722], [5.847, 5.862, 31.104], [3.904, 5.864, 32.514]]}, "run_times": ["r²SCAN+rVV10 relaxation of a strained layer in VASP, 2 runs (32 atoms): 937 to 1,490 s each on 16 vCPUs (AMD EPYC).", "r²SCAN and HSE06 levels of a strained layer in VASP, 2 runs (32 atoms): 703 to 923 s each on 16 vCPUs (AMD EPYC, Intel Xeon).", "r²SCAN levels of a strained layer, without and with spin–orbit coupling, in VASP, 2 runs (32 atoms): 215 to 814 s each on 16 vCPUs (AMD EPYC).", "r²SCAN relaxation of the superlattice in VASP (96 atoms): 562 s on 60 vCPUs (Intel Xeon)."]}